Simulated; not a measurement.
{"formula": "PrMnSi2", "space_group": "Cmcm", "property": "relaxed structure and formation energy", "method": {"name": "r²SCAN", "program": "our DFT code", "known_error": "On magnetic metals in our tests, it missed measured formation enthalpies by 0.08 eV per atom and volumes by 2% on average. Its competing phases and elements may have used one too. Put on one zero, their energies agreed within 0.13 meV per atom in nine of ten, but about one magnetic run in fifty ended in another state."}, "notes": ["A learned potential took the relaxation's first steps, and DFT finished it. No distortion of lower symmetry was looked for, except any that an order of spins or orbitals brings, so the crystal may be unstable against one.", "The hull is built from a list of measured and predicted phases of these elements, in the same method. Most of those were relaxed by a learned potential and then loosely by DFT, which in a few left the potential's cell as it was.", "The states at the Fermi level are averaged over about 0.1 eV.", "A label such as Si1 counts that element's sites, in the structure's order.", "The formation energy is relative to double hcp Pr, antiferromagnetic δ-Mn (lower in r²SCAN than its usual form) and diamond Si.", "Pr is calculated as trivalent, with its 4f electrons held in the core, so their moment and levels are left out. Its PAW file is pslibrary's, regenerated with an added f projector that was set by agreement with VASP.", "Holding 4f in the core leaves false steps in formation energy from one lanthanide to the next. The energy above the hull mostly cancels these steps. A frozen 4f shell overstates the lanthanides' contraction. In our r²SCAN tests against measured cells, insulators' volumes were typically 2% too large with Pr or Nd and 1 to 2% too small with Dy to Tm, against 0.5% too large with Y, La or Lu.", "r²SCAN can give a metal moments that are too large, or that the real one lacks, and can choose the wrong order."], "caution": "Some of these results are doubtful; see the notes after them.", "values": {"formation_energy_eV_per_atom": -0.636, "energy_above_hull_meV_per_atom": 0, "band_gap_eV": 0.0, "states_at_fermi_level_per_eV_per_atom": 0.32, "unenhanced_sommerfeld_coefficient_mJ_per_K2_per_mol_of_atoms": 0.74, "density_g_per_cm3": 5.54, "volume_Å3_per_atom": 18.89, "magnetic_order_without_4f_moments": "antiferromagnetic", "kind_of_order_is_decided_in_this_method": true, "net_moment_without_4f_moments_μB_per_formula_unit": 0.0, "dimensions_of_bonding": 3, "is_polar": false, "nearest_neighbours_Å": {"Si–Si": 2.38, "Mn–Si": 2.46, "Pr–Si": 3.15}, "neighbours": {"Pr": "10 Si (4 at 3.15, 2 at 3.16 and 4 at 3.20 Å) and 4 Mn (2 at 3.33 and 2 at 3.38 Å)", "Mn": "4 Si (2 at 2.46 and 2 at 2.49 Å), 4 Mn at 2.93 Å and 4 Pr (2 at 3.33 and 2 at 3.38 Å)", "Si1": "1 Si at 2.43 Å, 4 Mn (2 at 2.46 and 2 at 2.49 Å) and 4 Pr at 3.20 Å", "Si2": "3 Si (2 at 2.38 and 1 at 2.43 Å) and 6 Pr (4 at 3.15 and 2 at 3.16 Å)"}, "lowest_mixture_of_other_formulas": [{"formula": "PrMn2Si2", "space_group": "I4/mmm", "share_of_atoms": 0.515, "formation_energy_eV_per_atom": -0.613, "structure_is_from": "the Materials Project"}, {"formula": "Pr10Si17", "space_group": "Imm2", "share_of_atoms": 0.397, "formation_energy_eV_per_atom": -0.717, "structure_is_by_analogy": true}, {"formula": "MnSi", "space_group": "P2_13", "share_of_atoms": 0.088, "formation_energy_eV_per_atom": -0.332, "structure_is_from": "the Materials Project"}], "energy_above_that_mixture_meV_per_atom": -6}, "structure": {"cell": {"a": 4.197, "b": 17.581, "c": 4.095}, "sites": [["Pr", "4c", 0, 0.1001, 0.25], ["Mn", "4c", 0, 0.7507, 0.25], ["Si", "4c", 0, 0.3271, 0.25], ["Si", "4c", 0, 0.4654, 0.25]], "relaxed_in": "r²SCAN", "before_relaxation": {"source": "a calculated one from the Materials Project", "space_group": "Cmcm", "cell": {"a": 4.087, "b": 17.638, "c": 3.989}, "sites": [["Pr", "4c", 0, 0.1019, 0.25], ["Mn", "4c", 0, 0.7503, 0.25], ["Si", "4c", 0, 0.3211, 0.25], ["Si", "4c", 0, 0.4633, 0.25]]}}, "measured": ["The measured magnetic order of its Pr atoms is antiferromagnetic, at 2 K, by neutron diffraction, on a powder (Malaman et al., Journal of Magnetism and Magnetic Materials, 1990). The calculation holds the 4f electrons of Pr in the core, and so leaves out their moments. Where those moments order, they can change the other spins' order too, so the calculated order may be one that the real crystal has only when it is warmer.", "The measured ordered moment of its Pr atoms is 2.04 μB, below 35 K, by neutron diffraction (Malaman et al., Journal of Magnetism and Magnetic Materials, 1990). The calculation holds the 4f electrons of Pr in the core, and so leaves out their moments.", "The measured Curie temperature of its Mn atoms is 434 K, by magnetic measurements, on a polycrystal (quoted by Malaman et al., Journal of Magnetism and Magnetic Materials, 1990).", "A real order can be non-collinear, or repeat over a longer distance than any of the few arrangements that are calculated.", "An ordered moment that is measured by neutrons includes the orbital part, and in an antiferromagnet is lowered by zero-point fluctuations of the spins, while a calculated one is the spin within a sphere."], "notes_on_the_results": {"notes": ["Learned potentials relaxed some other structures of this formula and put them higher, and DFT didn't calculate them, so one may still be lower.", "In its magnetic order, a distortion shifts atoms by up to 0.04 Å, which is averaged out in the structure that is given."]}, "run_times": {"relaxation_and_ground_state": ["The learned potential PET-OMat, first guess at the structure, which DFT may not use (8 atoms): 7 s on 4 vCPUs (AMD EPYC).", "Our DFT code, r²SCAN single point, 13 runs (8 atoms): from 12 s (320 k-points, light settings) to 25 s (320 k-points, spin-polarised, light settings) on 4 vCPUs (AMD EPYC), summing to 3.8 min.", "Our DFT code, r²SCAN single point, 21 runs (spin-polarised): from 11 s (8 atoms, 576 k-points) to 26 s (16 atoms, 192 k-points, light settings) on 16 vCPUs, summing to 6.1 min.", "Our DFT code, r²SCAN relaxation, 8 runs (spin-polarised): from 13 s (8 atoms, 270 k-points, 6 steps) to 39 s (8 atoms, 768 k-points, 5 steps) on 16 vCPUs (AMD EPYC), summing to 3.4 min.", "Our DFT code, r²SCAN single point with band energies (16 atoms, 384 k-points, bands at 222 k-points, spin-polarised): 48 s on 16 vCPUs (AMD EPYC).", "Together these used 3.0 vCPU-hours."]}}